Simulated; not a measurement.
{"formula": "MgHf2Au6", "space_group": "C2/m", "property": "electric field gradients and quadrupole couplings", "method": {"name": "r²SCAN", "program": "dft", "known_error": "These runs use's own PAW data, which differ from the ground state's."}, "notes": ["The gradients are for atoms at rest. Vzz is the tensor's principal value of largest size. A coupling is the size of eQVzz/h, for the isotope's tabulated quadrupole moment Q (Stone, IAEA, INDC(NDS)-0833, 2021). A site's number counts its element's sites in the structure's order.", "Spin–orbit coupling is left out, which can move the gradients at and beside Hf and Au. In our tests it moved some heavy elements' by next to nothing, and Bi's in Bi₂Se₃ by over half."], "caution": "Some of these results are doubtful; see the notes after them.", "values": {"sites": {"Mg": {"Vzz_1e21_V_per_m2": 0.24, "asymmetry": 0.32, "isotope": "25Mg", "quadrupole_coupling_size_MHz": 1.16, "highest_NQR_line_MHz": 0.341}, "Hf": {"Vzz_1e21_V_per_m2": -6.39, "asymmetry": 0.73, "isotope": "177Hf", "quadrupole_coupling_size_MHz": 521, "highest_NQR_line_MHz": 105}, "Au1": {"Vzz_1e21_V_per_m2": -12.7, "asymmetry": 0.63, "Vzz_axis": "along its bonds to Au and Mg", "isotope": "197Au", "quadrupole_coupling_size_MHz": 168, "highest_NQR_line_MHz": 89.4}, "Au2": {"Vzz_1e21_V_per_m2": -16.0, "asymmetry": 0.58, "Vzz_axis": "at 82° to its shortest bond (to Hf)", "isotope": "197Au", "quadrupole_coupling_size_MHz": 211, "highest_NQR_line_MHz": 111}}}, "structure": {"cell": {"a": 4.962, "b": 15.212, "c": 4.981, "beta": 119.37}, "sites": [["Mg", "2a", 0, 0, 0], ["Hf", "4h", 0, 0.163, 0.5], ["Au", "4i", 0.3282, 0, 0.6703], ["Au", "8j", 0.1672, 0.3332, 0.8312]], "relaxed_in": "r²SCAN", "starting_structure": "a calculated one from the Alexandria database"}, "ground_state": {"method": "r²SCAN", "program": "dft", "energy_above_hull_meV_per_atom": 16, "magnetic_order": "none"}, "notes_on_the_results": {"notes": ["By Löwdin's projections in the DFT code, Au1's d orbitals hold 9.70 electrons, and dxy + dx²−y² − (dxz + dyz)/2 − dz² is +0.01, with z along the axis of Vzz; Au2's d orbitals hold 9.59 electrons, and dxy + dx²−y² − (dxz + dyz)/2 − dz² is +0.04, with z along the axis of Vzz. These counts move charge from anions to cations, so they compare only between sites with like neighbours, and to about 0.03 electron. A positive imbalance makes Vzz more positive, but uneven p orbitals, which aren't counted, often outweigh it.", "The gradient at Au1 and Au2 is less sure than the known error says. Those of linear gold(I) were 11 to 38% too small, and those of square-planar gold(III) up to 1.9 mm/s off, most of all where the measured one is near zero.", "At Mg and Hf, a coarser mesh of k-points may change the gradient by up to a quarter, or by 0.04 × 10²¹ V/m² where it is small."]}, "run_times": {"this_property": ["r²SCAN single point with electric field gradients (9 atoms, 3,072 k-points): 3.8 min on 16 vCPUs (Intel Xeon).", "r²SCAN single point with electric field gradients on a coarser k-mesh as a check (9 atoms, 1,404 k-points): 58 s on 16 vCPUs (Intel Xeon).", "r²SCAN single point (9 atoms, 600 k-points): 23 s on 16 vCPUs (AMD EPYC).", "Together these used 82 vCPU-minutes."]}}